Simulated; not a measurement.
{"formula": "Pd5AuBi", "space_group": "P4/mmm", "property": "orbital make-up of the electronic states", "method": {"name": "r²SCAN, with Löwdin's projections of the states", "program": "our DFT code", "known_error": "In our tests on 61 crystals, our DFT code and VASP agreed within 0.05 eV on a centre and 1 point on a share nine times in ten, but another choice of orbitals often changes a share by 10 to 60% of itself, and typically moves a centre by 0.1 eV, or by 0.3 for an early metal's d and 0.7 for a metal's p."}, "notes": ["Our DFT code projects the states on free atoms' orbitals, made orthogonal by Löwdin's method, and our own script averages over energy, so counts and shares are approximate.", "A shell's centre is the mean energy of the middle 80% of its filled states, over all its element's atoms, and its marks are the means around their 10% and 90% points. Its count includes its share of the bonds, so a formally empty shell has one too.", "Energies are from the Fermi level, and states are counted down to −12 eV, or −17 for Bi 6s and Bi 6p. A shell may have gaps between its marks, so its centre is a mean and needn't be a level. Weight in a distant band can pull a mark far out, and the centre too.", "Densities of states are of both spins, and are converged to about 5%, except beside narrow peaks and in dips. Those at the Fermi level are averaged over about 0.1 eV, so beside a steep edge they take in its tail.", "The rest of the states lies in shells that aren't named, such as most elements' outer s, or in no orbital, as between the atoms. Most metals' empty p shells aren't projected on, so their neighbours' counts and shares take in part of that weight.", "These states are calculated without spin–orbit coupling, which would split Au 5d and Bi 6p."], "values": {"filled_shells": {"Pd 4d": {"electrons_per_atom": 9.4, "centre_eV": -2.42, "lower_mark_eV": -4.6, "upper_mark_eV": -0.8}, "Au 5d": {"electrons_per_atom": 9.7, "centre_eV": -4.01, "lower_mark_eV": -5.2, "upper_mark_eV": -1.2}, "Bi 6s": {"electrons_per_atom": 1.7, "centre_eV": -11.5, "lower_mark_eV": -12.2, "upper_mark_eV": -5.3}, "Bi 6p": {"electrons_per_atom": 3.0, "centre_eV": -3.85, "lower_mark_eV": -5.5, "upper_mark_eV": -1.0}}, "states_at_the_fermi_level_per_eV_per_atom": 0.56, "mean_states_per_eV_per_atom_in_ranges_from_the_fermi_level": {"−1.5 to 0 eV": 1.49, "−0.3 to 0 eV": 0.66, "0 to 0.3 eV": 0.49, "0 to 1.5 eV": 0.33}, "shares_at_the_fermi_level_percent": {"Pd 4d": 64, "Bi 6p": 13, "Au 5d": 6, "Bi 6s": 2, "the rest": 14}, "states_at_the_fermi_level_per_eV_per_atom_of_its_element": {"Pd 4d": 0.5, "Au 5d": 0.25, "Bi 6s": 0.087, "Bi 6p": 0.52}}, "structure": {"cell": {"a": 3.979, "c": 7.803}, "sites": [["Pd", "1a", 0, 0, 0], ["Pd", "4i", 0, 0.5, 0.2565], ["Au", "1c", 0.5, 0.5, 0], ["Bi", "1b", 0, 0, 0.5]], "relaxed_in": "r²SCAN", "starting_structure": "a calculated one from the Alexandria database"}, "ground_state": {"method": "r²SCAN", "program": "our DFT code", "energy_above_hull_meV_per_atom": 57, "magnetic_order": "none"}, "notes_on_the_results": {"notes": ["Within 1.5 eV of the Fermi level the density of states, per eV and atom and averaged over about 0.1 eV, is highest (2.32) at the lower end of that range. Within 1.5 eV of the Fermi level it is lowest (0.23) at +1.15 eV."]}, "run_times": {"this_property": ["Our DFT code, r²SCAN single point with density of states (7 atoms, 405 k-points, 2,601-point k-mesh for the density of states): 50 s on 4 vCPUs (AMD EPYC)."]}}